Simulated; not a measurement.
{"title": "Electromigration: the electrons' wind on dissolved Co as it jumps into a vacancy of Ta", "method": "Plane-wave PAW DFT, at 570 eV with a Fermi–Dirac smearing of 0.1 eV and no spin–orbit coupling, in a cell of 64 sites at the cold lattice. r²SCAN relaxed this named jump's ends, from shaken starts, and its path, by a nudged elastic band of five images, and searched its start and top for lower electronic states. Other routes through the crystal weren't searched here. On a spline through that band, and with no further relaxation, 19 images (half of them by symmetry) gave self-consistent Hamiltonians on 5×5×5 k-points, which the program projected on s, p and d orbitals on 2×2×2. The highest energy is that of a parabola through the top three. The wind is from our own script, and not from that program. It sets each Hamiltonian into the infinite crystal, solves for the scattered waves at the Fermi level (broadened by 0.06 eV) to all orders, fills them as a current would with one relaxation time for all, in both spins, and sums their work on the atom and its yielding neighbours. Between images it interpolates the Hamiltonians by a cubic, and takes more points of that wherever the force peaks. PBEsol and RPBE take the same path, scaled to each one's own volume of the crystal, and start from the same spin state. In r²SCAN, PBEsol and RPBE we ran the images again and followed the atom's d shell. A search for lower states, which alone had fewer k-points, gave a further start at the first image and the middle one. Wherever an orbital's filling changed by over 0.2 between two images, or the shell's moment by over 0.5 μB, each one's state started a run at the other, and images were added between them unless both states lasted. The lowest state found is taken at each place, to within 2 meV. Each state has its own cubic, and a switch runs along a straight line between two Hamiltonians. This is a jump in the bulk, whereas atoms in a thin line mostly move along its boundaries and faces.", "our tests": "From cells of 64 sites to ones of 108 or 125, r²SCAN's K changed by 1 to 11% for the own atoms of Al, Cu and Mo, by 9 µΩ·cm (over half of a value near zero) for Rh's, and by 40% for Ni in NiAl. From about 100 sites to twice as many, it changed by 7% for that jump and by 4% for one of Al in CuAl2. Twice as many images changed it by 2% or less for Mn in Cu and Nb in Al3Nb, by 3 and 12 µΩ·cm (17% and nearly all, of values near zero) for Ir in IrAl and Rh in RhSi, and by 6 to 48% for Co in Cu, Rh, Ir, W and Co2Si, whose electronic state seems to switch on the way. A band of 11 images changed it by at most 5% in five crooked jumps, and twice the broadening raised Mo's by 11%. On unrelaxed jumps in PBEsol, a rough second route through the program's own linear response gave the force at the top within about 15% in Cu and Al and 35% in Mo. The single relaxation time is untested, and matters most where electrons and holes nearly cancel.", "lab check": "This method missed its lab check. Against 14 firmly measured effective charges times resistivities, nearly all in noble or simple metals, the main method had the wrong sign in 1 (sodium, whose cold cell distorted), and erred by a factor of 1.7 on average, with a wrong sign counted as tenfold. Against 14 less certain ones it had the wrong sign in 4, and the factor was 3.3. In transition metals its sign was wrong in 3 of 4. Most measurements include the direct force, and laboratories differ severalfold. We found none for Ru, Mo, Rh, Ir, W or a compound.", "host": {"formula": "Ta", "structure": "bcc", "space group": "Im-3m (229)", "a, b and c in r²SCAN, Å": [3.305, 3.305, 3.305]}, "jump": {"sites": "from the Ta site to another", "length, Å": 2.86, "in units of a, b and c": [0.5, 0.5, 0.5]}, "result": {"about": "K is the current's work over the whole jump, divided by the jump's length, the charge e and the current density. It's negative where the atom is pushed along the electrons' flow, towards the anode, and K over the metal's resistivity is the wind's part of this jump's effective charge Z*. The field's direct force isn't in it. An element's measured Z* combines all the jumps that carry it through the crystal, and a solute's also has the flow of vacancies around it.", "the wind's coefficient K, in µΩ·cm, for a current along the jump": {"r²SCAN": 72, "PBEsol": 72, "RPBE": 80}, "K with the Fermi level 0.05 eV lower and higher, in r²SCAN": [71, 72], "direction": "As calculated, with the current along the jump, the wind pushes it against the electrons' flow in each method, and their range is 11% of their mean. K's real sign may be the opposite, since this method often had the wrong sign against the few, uncertain measurements in transition metals. This record's doubts may reach the sign too.", "the size of its mean force at 10 MA/cm², in r²SCAN, eV/µm": 0.072, "the highest energy over the start, with no current, eV": {"r²SCAN": 1.03, "PBEsol": 1.09, "RPBE": 0.93}, "rates": {"about": "The common logarithm of (kT/h) exp(−E/kT), per second, for this jump once the vacancy is there, with the highest energy as E. The prefactor is assumed, so it may be a power of ten or two off. In our tests, larger cells changed such barriers by up to 7%, or by up to about 2.5 powers of ten at 105 °C.", "105 °C": {"r²SCAN": -0.8, "PBEsol": -1.6, "RPBE": 0.5}, "400 °C": {"r²SCAN": 5.4, "PBEsol": 5.0, "RPBE": 6.2}}}, "along the path, in r²SCAN": {"the atom's progress along the jump at each image, Å": [-0.12, 0.05, 0.22, 0.4, 0.58, 0.75, 0.93, 1.1, 1.26, 1.43, 1.59, 1.75, 1.92, 2.1, 2.28, 2.46, 2.63, 2.81, 2.98], "energy at each image, eV": [0.0, 0.06, 0.24, 0.49, 0.76, 0.96, 1.03, 1.0, 0.97, 0.95, 0.97, 1.0, 1.03, 0.96, 0.76, 0.49, 0.24, 0.06, 0.0], "K in each stretch between images, µΩ·cm": [-10, 20, 59, 118, 113, 64, 90, 68, 74, 74, 69, 90, 63, 111, 117, 59, 20, -10], "its nearest atoms in r²SCAN, Å": {"at the start": ["1 Ta at 2.71", "3 Ta at 2.74", "3 Ta at 2.82"], "at the top": ["2 Ta at 2.69", "1 Ta at 2.71", "1 Ta at 2.78", "2 Ta at 2.80", "1 Ta at 3.14", "2 Ta at 3.16"]}, "its moment at each image, μB": [1.4, 1.5, 1.6, 1.6, 1.7, 1.7, 1.7, 1.6, 1.6, 1.6, 1.6, 1.6, 1.7, 1.7, 1.7, 1.6, 1.6, 1.5, 1.4], "the whole defect's resistivity, µΩ·cm per at.%": {"by our script, with Ziman's formula, along the jump": {"at the start": 9.44, "at the middle image": 11.8}, "at the start, as a mean over directions": {"by that formula": 9.29, "by the program's own solver, in r²SCAN": 9.07}}}, "the states of the atom's d shell": {"our tests": "Our tests above were made without following the states. With that, about 30% more images changed r²SCAN's K by at most 2 µΩ·cm (4%) for Co in Cu, Rh, Ir and W. A state that no start or search reaches would still be missed.", "r²SCAN": {"self-consistent runs": 25, "switches in the path's first half": [{"the atom's progress, Å": 0.92, "made": "across a short stretch, at one end of which we found both states", "largest change in one orbital's filling (or 0.4 of that in the moment, if more)": 0.28, "its share of K, with its mirror image's, µΩ·cm": -4}]}, "PBEsol": {"self-consistent runs": 12, "switches in the path's first half": "none"}, "RPBE": {"self-consistent runs": 15, "switches in the path's first half": "none"}}, "doubts": ["Some of these results are doubtful; see the notes after them."], "series": ["The electrons' wind on dissolved Co in conductors for wiring", "The electrons' wind on atoms that jump 2.86 Å into a vacancy of Ta"], "structures, in r²SCAN": {"crystal": {"primitive vectors, Å": [[-1.6527, 1.6527, 1.6527], [1.6527, -1.6527, 1.6527], [1.6527, 1.6527, -1.6527]], "atoms, Å": ["Ta 0 0 0"], "supercell, in primitive vectors": [[4, 0, 0], [0, 4, 0], [0, 0, 4]]}, "the jump's two sites, Å": [[0.0, 0.0, 0.0], [1.6527, 1.6527, 1.6527]], "the atom and its nearest at the start, from its first site": ["Co -0.067 -0.068 -0.066", "Ta -1.634 -1.633 -1.632", "Ta 1.606 -1.6 -1.6", "Ta -1.603 -1.603 1.605", "Ta -1.601 1.605 -1.601", "Ta 1.578 -1.66 1.575", "Ta 1.577 1.574 -1.661", "Ta -1.664 1.576 1.576", "Ta -0.019 -3.347 -0.019", "Ta -0.018 -0.019 -3.346", "Ta -3.348 -0.02 -0.02", "Ta 0.114 3.227 0.114", "Ta 0.113 0.116 3.228", "Ta 3.233 0.114 0.112", "Ta 0.002 -3.29 -3.288", "Ta -3.29 -3.291 0.003", "Ta -3.29 0.001 -3.29"], "the atom and its nearest at the top, from its first site": ["Co 0.526 0.521 0.543", "Ta 1.604 -1.701 1.604", "Ta -1.704 1.6 1.602", "Ta 1.598 1.597 -1.7", "Ta 0.094 0.097 3.257", "Ta 3.256 0.096 0.095", "Ta 0.095 3.25 0.097", "Ta -1.572 -1.572 1.595", "Ta 1.595 -1.57 -1.572", "Ta -1.571 1.593 -1.571", "Ta -1.595 -1.594 -1.594", "Ta 3.206 0.09 3.207", "Ta 0.088 3.204 3.206", "Ta 3.211 3.209 0.083", "Ta -0.001 -3.374 -0.002", "Ta -3.377 -0.003 -0.004", "Ta -0.002 -0.002 -3.38", "Ta 3.254 3.254 3.252"]}, "notes_on_the_results": {"doubts": ["In r²SCAN the atom's d shell abruptly changes its filling, so K is rough. The straight line between two Hamiltonians is an assumption, and these runs can't say whether a real atom has such states. "]}, "run_times": ["r²SCAN relaxation of the perfect crystal (1 atoms): 8 s on 8 vCPUs (AMD EPYC).", "r²SCAN relaxations and nudged elastic band in the DFT code, in which at least one calculation stopped for want of memory (63 atoms): 27,402 s on 16 vCPUs (Intel Xeon).", "r²SCAN relaxations and nudged elastic band in the DFT code (63 atoms): 535 s on one H100.", "r²SCAN single points along a jump, with their models in local orbitals, in the DFT code (63 atoms): 7,288 s on 16 vCPUs (Intel Xeon 6975P-C).", "r²SCAN single points along a jump, with their models in local orbitals, in the DFT code (63 atoms): 1,374 s on one H100.", "PBEsol stresses of the perfect crystal, for its volume, in the DFT code (1 atoms): 8 s on 8 vCPUs (AMD EPYC).", "PBEsol single points along a jump, with their models in local orbitals, in the DFT code (63 atoms): 10,424 s on 16 vCPUs (Intel Xeon).", "PBEsol single points along a jump, with their models in local orbitals, in the DFT code (63 atoms): 456 s on one H100.", "RPBE stresses of the perfect crystal, for its volume, in the DFT code (1 atoms): 8 s on 8 vCPUs (AMD EPYC).", "RPBE single points along a jump, with their models in local orbitals, in the DFT code (63 atoms): 3,700 s on 16 vCPUs (AMD EPYC).", "RPBE single points along a jump, with their models in local orbitals, in the DFT code (63 atoms): 540 s on one H100.", "r²SCAN residual resistivity in the DFT code (63 atoms): 437 s on 16 vCPUs (AMD EPYC)."]}